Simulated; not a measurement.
{"formula": "Cs4ZnGe2O7", "space_group": "P-1", "property": "electric field gradients and quadrupole couplings", "method": {"name": "r²SCAN", "program": "dft", "known_error": "In our tests on 74 crystals, 83 quadrupole couplings of various elements lay typically 10% from the measured ones, and within 25% four times in five, though small ones can be far off."}, "notes": ["The gradients are for atoms at rest. Vzz is the tensor's principal value of largest size. A coupling is the size of eQVzz/h, for the isotope's tabulated quadrupole moment Q (Stone, IAEA, INDC(NDS)-0833, 2021). A site's number counts its element's sites in the structure's order.", "The remaining notes are on the crystal's structure and ground state.", "The gap in r²SCAN is typically 20 to 30% too narrow, by our tests."], "values": {"sites": {"Cs1": {"Vzz_1e21_V_per_m2": 11.2, "asymmetry": 0.02, "isotope": "133Cs", "quadrupole_coupling_size_MHz": 0.925, "highest_NQR_line_MHz": 0.198}, "Cs2": {"Vzz_1e21_V_per_m2": 9.7, "asymmetry": 0.47, "isotope": "133Cs", "quadrupole_coupling_size_MHz": 0.805, "highest_NQR_line_MHz": 0.169}, "Zn": {"Vzz_1e21_V_per_m2": 18.7, "asymmetry": 0.11, "Vzz_axis": "at 90° to its shortest bond (to O)", "isotope": "67Zn", "quadrupole_coupling_size_MHz": 55.1, "highest_NQR_line_MHz": 16.5}, "Ge": {"Vzz_1e21_V_per_m2": -10.1, "asymmetry": 0.66, "isotope": "73Ge", "quadrupole_coupling_size_MHz": 47.8, "highest_NQR_line_MHz": 7.67}, "O1": {"Vzz_1e21_V_per_m2": 13.4, "asymmetry": 0.16, "isotope": "17O", "quadrupole_coupling_size_MHz": 8.27, "highest_NQR_line_MHz": 2.47}, "O2": {"Vzz_1e21_V_per_m2": 6.9, "asymmetry": 0.52, "isotope": "17O", "quadrupole_coupling_size_MHz": 4.27, "highest_NQR_line_MHz": 1.22}, "O3": {"Vzz_1e21_V_per_m2": 10.0, "asymmetry": 0.11, "isotope": "17O", "quadrupole_coupling_size_MHz": 6.2, "highest_NQR_line_MHz": 1.86}, "O4": {"Vzz_1e21_V_per_m2": 6.47, "asymmetry": 0.75, "isotope": "17O", "quadrupole_coupling_size_MHz": 4.01, "highest_NQR_line_MHz": 1.1}}}, "structure": {"cell": {"a": 6.672, "b": 7.624, "c": 7.585, "alpha": 114.66, "beta": 107.75, "gamma": 100.6}, "sites": [["Cs", "2i", 0.1835, 0.7742, 0.4174], ["Cs", "2i", 0.4359, 0.7225, 0.9554], ["Zn", "1a", 0, 0, 0], ["Ge", "2i", 0.2774, 0.2718, 0.4185], ["O", "1h", 0.5, 0.5, 0.5], ["O", "2i", 0.0163, 0.2579, 0.2505], ["O", "2i", 0.2941, 0.2599, 0.6436], ["O", "2i", 0.3028, 0.0582, 0.2193]], "relaxed_in": "r²SCAN", "starting_structure": "a calculated one from the Open Quantum Materials Database"}, "ground_state": {"method": "r²SCAN", "program": "dft", "energy_above_hull_meV_per_atom": 50, "magnetic_order": "none"}, "run_times": {"this_property": ["r²SCAN single point with electric field gradients (14 atoms, 150 k-points): 20 s on 16 vCPUs (Intel Xeon)."]}}